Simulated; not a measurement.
{"formula": "Cr2Ge2O7", "space_group": "C2/m", "property": "band gap", "method": {"name": "HSE06, without phonons or spin–orbit coupling", "program": "dft", "known_error": "In our tests on 44 magnetic insulators of 3d metals, HSE06 missed the measured gap, mostly an edge of absorption, by 0.7 eV on average, and was usually too wide."}, "notes": ["Whether the gap is direct is judged in the zone of the magnetic cell, which is twice as large as the crystal's primitive cell and folds its bands.", "Excitations within a partly filled d shell can absorb light far below this gap.", "The remaining notes are on the crystal's structure and ground state.", "r²SCAN+U can choose the wrong magnetic order, or give one to a crystal that really has none."], "structure": {"cell": {"a": 6.117, "b": 8.573, "c": 4.868, "beta": 100.62}, "sites": [["Cr", "4g", 0, 0.3144, 0], ["Ge", "4i", 0.2485, 0, 0.3932], ["O", "2c", 0, 0, 0.5], ["O", "4i", 0.4208, 0, 0.7359], ["O", "8j", 0.2389, 0.1747, 0.2016]], "relaxed_in": "r²SCAN+U (U = 1 eV on Cr)", "starting_structure": "a calculated one from the Alexandria database"}, "values": {"band_gap_eV": 4.27, "gap_type": "indirect", "least_direct_gap_eV": 4.36, "sizes_of_the_largest_moments_within_atomic_spheres_μB": {"Cr": 2.49}}, "ground_state": {"method": "r²SCAN+U", "program": "dft", "energy_above_hull_meV_per_atom": 111, "band_gap_eV": 2.77, "magnetic_order": "antiferromagnetic"}, "run_times": {"this_property": ["HSE06 single point with band energies (22 atoms, 36 k-points, bands at 5 k-points, spin-polarised): 51 s on 16 vCPUs (AMD EPYC)."]}}